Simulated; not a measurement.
{"formula": "Li4P2O7", "space_group": "P2_1/c", "property": "spin–orbit splittings at the band edges", "method": {"name": "r²SCAN with spin–orbit coupling", "program": "dft", "known_error": "In our tests on 11 semiconductors with no atom heavier than tellurium, r²SCAN's split-off energies were typically 5% under the measured ones (in Carrier and Wei, arXiv:cond-mat/0403409), while its gaps are usually too narrow, and its spin splittings have had only one test against measurement (Sakano et al., arXiv:1205.3005)."}, "notes": ["The bands, and so the gap, were made self-consistent with spin–orbit coupling, with no atom moved.", "The crystal has an inversion, which with time reversal keeps every level twofold, so no band's spins are split.", "Coordinates of k are in the reciprocal axes of the conventional cell.", "The remaining notes are on the crystal's structure and ground state.", "The gap in r²SCAN is typically 20 to 30% too narrow, by our tests."], "values": {"r²SCAN_gap_without_the_coupling_eV": 6.54, "r²SCAN_gap_with_the_coupling_eV": 6.54, "valence_top_at": "near k = (0.48, 0.04, −0.52)", "conduction_bottom_at": "Γ", "valence_spin_splitting_meV": 0, "valence_spin_splitting_coefficient_α_eV_Å": 0, "conduction_spin_splitting_meV": 0, "conduction_spin_splitting_coefficient_α_eV_Å": 0}, "structure": {"cell": {"a": 5.172, "b": 13.865, "c": 9.413, "beta": 123.2}, "sites": [["Li", "4e", 0.1002, 0.1075, 0.4318], ["Li", "4e", 0.1447, 0.718, 0.9481], ["Li", "4e", 0.2573, 0.1745, 0.9532], ["Li", "4e", 0.2618, 0.5582, 0.4401], ["P", "4e", 0.4352, 0.0519, 0.2637], ["P", "4e", 0.4426, 0.6667, 0.7619], ["O", "4e", 0.1382, 0.0692, 0.255], ["O", "4e", 0.1444, 0.6886, 0.7488], ["O", "4e", 0.2796, 0.2214, 0.596], ["O", "4e", 0.2956, 0.6124, 0.1071], ["O", "4e", 0.3863, 0.0533, 0.088], ["O", "4e", 0.4083, 0.6705, 0.5904], ["O", "4e", 0.4495, 0.0574, 0.6642]], "relaxed_in": "r²SCAN", "starting_structure": "a measured one from the Crystallography Open Database"}, "ground_state": {"method": "r²SCAN", "program": "dft", "energy_above_hull_meV_per_atom": 0, "magnetic_order": "none"}, "notes_on_the_results": {"notes": ["Without the coupling, neither edge is a threefold level that lies clear of the other bands, so no split-off energy is given."]}, "run_times": {"this_property": ["r²SCAN+SOC single point with band energies (52 atoms, 24 k-points, with a search for the band edges over many further k-points): 41 s on 16 vCPUs (AMD EPYC)."]}}